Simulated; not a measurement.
{"material": "amorphous Si₅₈H₂₂C₂₀ at 1.937 g/cm³", "family": "covalent amorphous films", "design": {"base": "Si", "second": "H", "second_percent": 22, "third": "C", "third_percent": 20, "fourth": null, "fourth_percent": 0, "packing": 84}, "nominal_atomic_percent": {"C": 20.0, "H": 22.0, "Si": 58.0}, "method": "One cell of this glass, which learned potentials quenched from the melt and DFT then relaxed. One cell's values scatter about the glass's. Springs hindered gas molecules from forming while it was hot, and where there is Si they also hinder any O from bonding to C or H. The density is an input. So fast a quench leaves far more dangling bonds than a real film has, and the composition may really crystallise or unmix. VASP then calculated the cells in r²SCAN+rVV10 at one k-point, without spin. A cell counts as relaxed if no force is over 0.15 eV/Å. A learned potential proposes how the ions follow a strain or a field, and directions in which it slides are pinned. That can leave one cell's modulus a fifth too high. The moduli are Voigt's averages, an upper bound. Neighbours are counted within 0.4 Å of the sum of their covalent radii but not across four-membered rings, and their means are over the atoms other than hydrogen. The mean bond length averages each kind of bond's median, and leaves out bonds to hydrogen. The formation energy is from the elements' crystals and molecules, whose runs had their own cutoff and k-meshes, with no correction. The electrons' responses are plain r²SCAN's. The spectrum is of independent electrons on a finer mesh, with the empty bands raised by HSE06's shift. The index is at 633 nm, from ε∞ in a finite field, with that spectrum's dispersion. A defect's absorption can pull a cell's index below √ε∞.", "check_against_measurements": {"summary": "Against measurements on deposited films, at their measured densities, this method's mean error, and its root-mean-square error in a change, were: Young's modulus 15% high and 31% (9 cases, and 4 with no value); index 31% high and 76% (10 cases, and 7 with no value); dielectric constant κ 4% low and 23% (13 cases, and 1 with no value). Over amorphous materials of all sorts, they were 1% high and 2% for 50 bond lengths, and 1% high and 13% for 53 coordination numbers. The index did no better than predicting no change. No formation energy or thermal conductivity was compared.", "properties": {"Young's modulus": {"bar": "missed, with an error in a change of 31%, against a bar of 22% and 143% for predicting no change", "least_change_taken_as_resolved": "37%"}, "dielectric constant κ": {"bar": "missed, with an error in a change of 23%, against a bar of 15% and 40% for predicting no change", "least_change_taken_as_resolved": "27%"}, "mean bond length": {"bar": "missed, with an error in a change of 2.7% among films, against a bar of 2% and 22% for predicting no change", "least_change_taken_as_resolved": "4%"}, "mean coordination number": {"bar": "missed, with an error in a change of 13% (15% among films), against a bar of 10% and 69% for predicting no change", "least_change_taken_as_resolved": "17%"}}, "failed": {"refractive index": "an error in a change of 76%, against a bar of 3.5% and 18% for predicting no change"}}, "atoms_in_the_cell": {"C": 24, "H": 26, "Si": 69}, "density_g_per_cm3": 1.937, "youngs_modulus_gpa": 63.981, "mean_coordination": 3.978, "mean_bond_length_angstrom": 2.112, "formation_energy_ev_per_atom": 0.248, "pressure_gpa": -1.215, "static_dielectric_constant": 9.51, "refractive_index": 3.057, "bulk_modulus_gpa": 37.887, "shear_modulus_gpa": 26.253, "electronic_dielectric_constant": 7.592, "hse06_gap_between_levels_at_gamma_ev": 0.738, "failures": [], "structure_from_the_learned_potential": {"cubic_cell_side_angstrom": 12.452, "positions_angstrom": {"C": [[3.142, 8.736, 6.492], [5.852, 7.298, 1.38], [4.188, 8.104, 11.265], [5.956, 10.685, 11.81], [6.327, 0.232, 4.344], [4.345, 6.825, 8.494], [4.978, 0.201, 1.078], [4.421, 7.969, 3.843], [6.719, 9.976, 2.369], [4.45, 12.307, 6.966], [7.147, 7.916, 4.699], [6.637, 5.112, 7.001], [5.983, 5.309, 3.637], [3.883, 5.777, 5.801], [1.489, 6.587, 11.453], [6.241, 7.97, 6.058], [3.994, 9.725, 1.429], [4.725, 10.508, 4.531], [3.363, 11.185, 11.271], [2.188, 9.173, 9.298], [1.622, 9.076, 12.396], [2.087, 11.964, 1.484], [5.088, 9.812, 8.95], [3.479, 0.804, 3.993]], "H": [[5.158, 0.918, 10.783], [9.419, 1.666, 9.661], [2.956, 4.233, 11.741], [7.025, 2.137, 9.47], [2.783, 1.448, 8.66], [8.442, 1.287, 5.917], [11.119, 10.664, 4.76], [10.166, 10.641, 6.962], [0.03, 2.324, 11.055], [11.53, 3.59, 6.407], [3.324, 5.505, 3.069], [8.766, 8.836, 7.015], [10.066, 2.741, 3.309], [12.358, 3.357, 8.92], [11.714, 12.394, 9.174], [10.518, 7.219, 8.3], [6.747, 10.845, 7.056], [12.31, 12.268, 6.806], [11.919, 5.306, 4.773], [9.857, 0.534, 4.271], [6.376, 12.175, 8.964], [2.113, 1.364, 11.805], [10.446, 4.586, 0.118], [8.728, 2.631, 7.838], [1.812, 7.145, 4.669], [11.001, 8.585, 5.98]], "Si": [[1.538, 1.177, 0.723], [4.304, 6.116, 4.008], [6.467, 5.626, 1.892], [11.404, 10.853, 11.961], [11.929, 7.341, 8.783], [8.294, 2.508, 10.14], [8.978, 6.923, 2.022], [1.885, 7.336, 0.818], [4.684, 12.3, 5.128], [1.668, 0.793, 4.548], [6.535, 3.86, 0.419], [7.381, 7.499, 0.24], [6.979, 1.651, 3.474], [3.485, 0.534, 2.15], [6.529, 10.935, 4.009], [11.865, 0.212, 0.999], [8.158, 5.83, 7.891], [0.738, 11.793, 2.805], [6.244, 1.585, 1.228], [9.219, 10.826, 0.363], [4.685, 8.919, 5.448], [5.315, 7.067, 10.118], [12.096, 6.99, 11.142], [2.96, 0.12, 7.969], [8.677, 4.852, 9.991], [0.02, 7.767, 2.389], [8.544, 9.397, 2.204], [10.302, 9.862, 5.709], [9.293, 1.463, 3.256], [0.062, 3.645, 10.372], [1.3, 12.054, 6.468], [2.048, 4.922, 10.774], [8.135, 2.147, 12.43], [2.984, 5.386, 8.632], [5.322, 6.41, 6.842], [5.868, 3.471, 6.569], [3.572, 9.543, 3.265], [3.547, 4.062, 6.694], [7.644, 6.219, 4.083], [3.6, 2.68, 3.615], [6.836, 5.626, 11.243], [8.325, 9.457, 4.564], [7.988, 2.53, 6.561], [5.65, 11.356, 7.943], [10.765, 5.039, 11.184], [0.531, 9.344, 8.358], [0.963, 6.01, 7.508], [12.244, 8.843, 0.235], [5.536, 10.721, 1.178], [8.287, 4.792, 5.878], [2.319, 8.209, 10.914], [3.682, 8.665, 8.277], [1.173, 9.58, 3.694], [2.27, 11.098, 9.769], [0.109, 4.525, 5.87], [7.504, 9.746, 11.497], [6.7, 8.865, 9.389], [2.631, 10.532, 0.434], [1.892, 3.118, 5.198], [2.452, 7.022, 6.019], [4.636, 9.879, 10.781], [4.854, 12.251, 11.69], [12.331, 11.183, 9.787], [5.769, 3.53, 4.185], [7.569, 8.085, 7.439], [4.213, 7.957, 0.705], [9.571, 0.678, 1.095], [6.065, 8.291, 3.004], [1.539, 9.741, 6.124]]}}, "structure_relaxed_by_dft": {"cubic_cell_side_angstrom": 12.452, "positions_angstrom": {"C": [[3.133, 8.745, 6.533], [5.861, 7.291, 1.417], [4.177, 8.085, 11.285], [5.926, 10.67, 11.819], [6.325, 0.254, 4.378], [4.341, 6.824, 8.51], [4.954, 0.163, 1.105], [4.442, 8.001, 3.879], [6.699, 9.998, 2.38], [4.452, 12.372, 7.011], [7.164, 7.943, 4.729], [6.633, 5.128, 7.005], [6.005, 5.325, 3.665], [3.873, 5.789, 5.804], [1.481, 6.51, 11.425], [6.257, 8.002, 6.089], [3.966, 9.679, 1.44], [4.723, 10.543, 4.549], [3.305, 11.13, 11.314], [2.128, 9.146, 9.373], [1.539, 8.971, 0.134], [2.067, 11.909, 1.537], [5.055, 9.825, 8.969], [3.454, 0.845, 4.026]], "H": [[5.032, 0.905, 10.789], [9.379, 1.641, 9.622], [2.932, 4.161, 11.69], [6.98, 2.148, 9.421], [2.646, 1.447, 8.676], [8.432, 1.348, 5.804], [11.186, 10.651, 4.767], [10.263, 10.548, 6.979], [0.042, 2.261, 10.925], [11.51, 3.627, 6.423], [3.351, 5.543, 3.069], [8.797, 8.851, 7.073], [10.078, 2.74, 3.279], [12.353, 3.364, 8.804], [11.733, 0.01, 9.073], [10.498, 7.161, 8.259], [6.734, 10.859, 7.079], [12.286, 12.243, 6.759], [11.922, 5.375, 4.807], [9.852, 0.524, 4.22], [6.396, 12.136, 9.037], [2.14, 1.361, 11.883], [10.478, 4.423, 0.073], [8.788, 2.573, 7.808], [1.822, 7.182, 4.663], [11.041, 8.525, 5.895]], "Si": [[1.595, 1.188, 0.818], [4.337, 6.14, 4.022], [6.545, 5.627, 1.919], [11.385, 10.946, 11.877], [11.901, 7.317, 8.741], [8.255, 2.491, 10.106], [8.97, 6.842, 2.007], [2.031, 7.078, 0.76], [4.688, 12.329, 5.166], [1.621, 0.847, 4.553], [6.532, 3.861, 0.42], [7.39, 7.494, 0.269], [6.966, 1.64, 3.457], [3.469, 0.461, 2.19], [6.537, 10.961, 4.028], [11.871, 0.227, 1.003], [8.16, 5.841, 7.902], [0.689, 11.843, 2.833], [6.219, 1.56, 1.213], [9.213, 10.83, 0.34], [4.699, 8.958, 5.493], [5.316, 7.052, 10.129], [12.079, 6.872, 11.067], [2.935, 0.132, 7.988], [8.66, 4.832, 9.982], [0.521, 8.302, 1.96], [8.532, 9.406, 2.216], [10.342, 9.824, 5.681], [9.279, 1.475, 3.223], [0.051, 3.597, 10.267], [1.288, 12.071, 6.466], [2.045, 4.852, 10.704], [8.07, 2.1, 12.392], [2.986, 5.38, 8.615], [5.327, 6.432, 6.846], [5.872, 3.461, 6.604], [3.62, 9.57, 3.29], [3.569, 4.068, 6.705], [7.651, 6.24, 4.129], [3.658, 2.709, 3.845], [6.829, 5.62, 11.251], [8.331, 9.498, 4.578], [8.016, 2.552, 6.542], [5.647, 11.385, 7.975], [10.749, 4.945, 11.152], [0.479, 9.34, 8.395], [0.98, 6.04, 7.51], [12.101, 8.845, 12.371], [5.507, 10.695, 1.189], [8.305, 4.825, 5.896], [2.311, 8.155, 10.96], [3.658, 8.652, 8.325], [1.276, 9.728, 3.788], [2.246, 11.102, 9.789], [0.084, 4.579, 5.908], [7.495, 9.731, 11.507], [6.673, 8.865, 9.403], [2.599, 10.486, 0.485], [1.814, 3.153, 5.184], [2.453, 7.042, 6.016], [4.611, 9.867, 10.801], [4.795, 12.222, 11.713], [12.325, 11.259, 9.717], [5.829, 3.54, 4.196], [7.585, 8.108, 7.467], [4.262, 7.935, 0.712], [9.569, 0.696, 1.054], [6.089, 8.306, 3.027], [1.542, 9.763, 6.221]]}}, "run_times": ["melt and quenches on learned NEPs in LAMMPS, and an anneal on PET-MAD-S 1.6, 6 runs (117 to 119 atoms): 4,196 to 8,989 s each on 4 vCPUs (AMD EPYC).", "r²SCAN+rVV10 relaxation in VASP, 6 runs (117 to 119 atoms): 491 to 2,483 s each on 16 vCPUs (AMD EPYC, Intel Xeon).", "r²SCAN response to a field in VASP, 4 runs (117 to 119 atoms): 1,793 to 1,893 s each on 16 vCPUs (AMD EPYC).", "r²SCAN+rVV10 force constants in VASP, 4 runs (117 to 119 atoms): 738 to 928 s each on 16 vCPUs (AMD EPYC, Intel Xeon).", "r²SCAN+rVV10 elastic constants in VASP, 6 runs (117 to 119 atoms): 904 to 1,941 s each on 16 vCPUs (AMD EPYC, Intel Xeon).", "HSE06 levels in VASP, 4 runs (117 to 119 atoms): 106 to 222 s each on 16 vCPUs (AMD EPYC, Intel Xeon).", "r²SCAN optical spectrum in VASP, 4 runs (117 to 119 atoms): 557 to 916 s each on 16 vCPUs (AMD EPYC)."]}